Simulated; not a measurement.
{"formula": "Tb2O2(CO3)", "space_group": "Cmcm", "property": "relaxed structure and formation energy", "method": {"name": "r²SCAN", "program": "our DFT code", "known_error": "On compounds of trivalent lanthanides with 4f in the core in our tests, it missed measured volumes by 1.5% and five formation enthalpies by 0.1 eV per atom on average. Its competing phases and elements may have used any of our builds. Put on one zero, their energies agreed within 0.13 meV per atom in nine of ten, but about one magnetic run in fifty ended in another state."}, "notes": ["A learned potential took the relaxation's first steps, and DFT finished it. No distortion of lower symmetry was looked for, except any that an order of spins or orbitals brings, so the crystal may be unstable against one.", "The hull is built from a list of measured and predicted phases of these elements, in the same method. Most of those were relaxed by a learned potential and then loosely by DFT, which in a few left the potential's cell as it was.", "A label such as O1 counts that element's sites, in the structure's order.", "Tb is calculated as trivalent, with its 4f electrons held in the core, so their moment and levels are left out. Its PAW file is pslibrary's, regenerated with an added f projector that was set by agreement with VASP.", "Holding 4f in the core leaves false steps in formation energy from one lanthanide to the next. In our tests against measurement, and relative to La₂O₃, the sesquioxides in plain r²SCAN are bound too weakly by 0.4 eV for each Pr, 0.25 for Nd and 0.1 for Sm, and too strongly by up to 0.1 for Tb to Er and 0.2 for Tm. Gd's and Lu's, with 4f in the valence, are 0.15 and 0.2 too weak on that scale. The steps are smaller in alloys. The energy above the hull mostly cancels these steps. A frozen 4f shell overstates the lanthanides' contraction. In our r²SCAN tests against measured cells, insulators' volumes were typically 2% too large with Pr or Nd and 1 to 2% too small with Dy to Tm, against 0.5% too large with Y, La or Lu. Tb's filled 4f level can really lie above the anions' bands, and narrow the gap greatly. Tb₂O₃'s measured optical gap is 3.8 eV (quoted by Gillen et al., arXiv:1208.0503), while in our test HSE06 gave 5.1 with Tb's 4f shell frozen.", "The gap in r²SCAN is usually too narrow, unless a real 4f level lies inside it."], "structure": {"cell": {"a": 3.782, "b": 6.843, "c": 15.143}, "sites": [["Tb", "8f", 0, 0.165, 0.0936], ["C", "4c", 0, 0.4272, 0.25], ["O", "4c", 0, 0.242, 0.25], ["O", "8f", 0, 0.1636, 0.5577], ["O", "8f", 0, 0.4845, 0.6748]], "relaxed_in": "r²SCAN", "before_relaxation": {"source": "a calculated one, made by putting other elements into a structure from the Materials Project or the Crystallography Open Database and relaxing it with the learned potential PET-OMat", "space_group": "Cmcm", "cell": {"a": 3.809, "b": 6.89, "c": 15.279}, "sites": [["Tb", "8f", 0, 0.165, 0.0933], ["C", "4c", 0, 0.427, 0.25], ["O", "4c", 0, 0.2413, 0.25], ["O", "8f", 0, 0.1638, 0.5572], ["O", "8f", 0, 0.4847, 0.6746]]}}, "values": {"formation_energy_eV_per_atom": -3.078, "energy_above_hull_meV_per_atom": 0, "band_gap_eV": 4.79, "gap_is_direct": false, "least_direct_gap_eV": 4.8, "density_g_per_cm3": 6.95, "volume_Å3_per_atom": 12.25, "magnetic_order_without_4f_moments": "none", "dimensions_of_bonding": 3, "is_polar": false, "nearest_neighbours_Å": {"C–O": 1.27, "Tb–O": 2.29}, "neighbours": {"Tb": "8 O at 2.29 to 2.70 Å [TbO₈ cube]", "C": "3 O (1 at 1.27 and 2 at 1.29 Å)", "O1": "1 C at 1.27 Å and 2 Tb at 2.43 Å", "O2": "4 Tb (3 at 2.29 and 1 at 2.31 Å)", "O3": "1 C at 1.29 Å and 3 Tb (2 at 2.48 and 1 at 2.70 Å)"}, "shortest_distances_of_other_pairs_Å": {"Tb–C": 2.97, "Tb–Tb": 3.6}, "lowest_mixture_of_other_formulas": [{"formula": "Tb2(CO3)3", "space_group": "I2_13", "share_of_atoms": 0.583, "formation_energy_eV_per_atom": -2.451, "structure_is_by_analogy": true}, {"formula": "Tb2O3", "space_group": "Ia-3", "share_of_atoms": 0.417, "formation_energy_eV_per_atom": -3.871, "structure_is_from": "the Materials Project"}], "energy_above_that_mixture_meV_per_atom": -35}, "notes_on_the_results": {"notes": ["Through its 8 O, Tb shares edges with 9 Tb and 1 C, and corners with 1 Tb and 2 C. Through its 3 O, C shares edges with 2 Tb, and corners with 4 Tb.", "The formation energy is relative to hcp Tb (taken without spin, though weak 5d moments would lower that metal by about 20 meV per atom in r²SCAN with 4f frozen), graphite and O₂ molecules.", "Another structure of this formula, one built by analogy with a form of Dy₂CO₅, in space group Ama2, lies 2 meV per atom above the crystal, which counts as a tie, and has nearly the same volume.", "The relaxed crystal is itself among the listed phases, one built by analogy with a form of Dy₂CO₅.", "No moments survive from a start with parallel spins.", "The band gap is indirect, from a point near k = (0.26, 1, 0) to a point near k = (0.32, 1, 0). At their nearest, the two edges' k-points lie 0.09 Å⁻¹ apart. The least direct gap lies at a point near k = (0.3, 1, 0). Here k is in the reciprocal axes of the conventional cell."]}, "run_times": {"relaxation_and_ground_state": ["The learned potential PET-OMat, first guess at the structure, which DFT may not use (16 atoms): 11 s on 4 vCPUs (AMD EPYC).", "Our DFT code, r²SCAN single point, 2 runs (16 atoms): 13 s (48 k-points, spin-polarised) and 16 s (216 k-points) on 4 vCPUs (Intel Xeon).", "Our DFT code, r²SCAN relaxation (16 atoms, 48 k-points, 6 steps): 18 s on 4 vCPUs (Intel Xeon).", "Our DFT code, r²SCAN single point with band energies (16 atoms, 48 k-points, bands at 108 k-points): 15 s on 16 vCPUs (Intel Xeon).", "Our DFT code, r²SCAN single point with band energies, 2 runs (16 atoms, 48 k-points): 9 s (bands at 14 k-points) and 10 s (bands at 23 k-points) on 4 vCPUs (Intel Xeon).", "Together these used 9.1 vCPU-minutes."]}}